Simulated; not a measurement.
{"formula": "Sr2Pt6GaGe", "space_group": "C2/m", "property": "relaxed structure and formation energy", "method": {"name": "r²SCAN", "program": "our DFT code", "known_error": "On alloys and other crystals with few anions or none in our tests, it missed measured formation enthalpies by 0.05 eV per atom and volumes by 1.5% on average. Its competing phases and elements may have used any of our builds. Put on one zero, their energies agreed within 0.13 meV per atom in nine of ten, but about one magnetic run in fifty ended in another state."}, "notes": ["A learned potential took the relaxation's first steps, and DFT finished it. No distortion of lower symmetry was looked for, except any that an order of spins or orbitals brings, so the crystal may be unstable against one.", "The values with spin–orbit coupling rest on a further run, with no atom moved. All the others leave it out. In our tests on six compounds, our DFT code and VASP differed by 0.01 eV per atom on average in the coupling's effect on the formation energy.", "The hull is built from a list of measured and predicted phases of these elements, in the same method. Most of those were relaxed by a learned potential and then loosely by DFT, which in a few left the potential's cell as it was.", "In our tests the cohesive energies of 22 transition metals missed by 0.4 eV per atom on average, and a compound carries its elements' errors in proportion.", "The states at the Fermi level are averaged over about 0.1 eV.", "A label such as Pt1 counts that element's sites, in the structure's order.", "The formation energy is relative to fcc Sr (ferromagnetic in r²SCAN, unlike the real metal; the moments lower that metal by about 8 meV per Sr atom), fcc Pt, α-Ga and diamond Ge.", "Our list of phases has no other structure of this formula, so none was compared."], "values": {"formation_energy_eV_per_atom": -0.761, "energy_above_hull_meV_per_atom": 92, "cohesive_energy_eV_per_atom": 5.2, "band_gap_eV": 0.0, "states_at_fermi_level_per_eV_per_atom": 0.29, "unenhanced_sommerfeld_coefficient_mJ_per_K2_per_mol_of_atoms": 0.69, "density_g_per_cm3": 11.79, "volume_Å3_per_atom": 20.95, "magnetic_order": "none", "formation_energy_with_spin_orbit_eV_per_atom": -0.716, "band_gap_with_spin_orbit_eV": 0.0, "states_at_fermi_level_with_spin_orbit_per_eV_per_atom": 0.33, "dimensions_of_bonding": 3, "is_polar": false, "nearest_neighbours_Å": {"Pt–Ge": 2.48, "Pt–Ga": 2.53, "Sr–Pt": 3.15}, "neighbours": {"Sr": "11 Pt at 3.15 to 3.54 Å and 2 Ga at 3.58 Å", "Pt1": "1 Ge at 2.52 Å, 1 Ga at 2.53 Å, 4 Pt (2 at 2.68 and 2 at 2.71 Å) and 3 Sr (2 at 3.15 and 1 at 3.47 Å) [2 more Pt at 3.40 Å]", "Pt2": "1 Ge at 2.48 Å, 1 Ga at 2.54 Å, 4 Pt at 2.68 to 2.81 Å and 4 Sr at 3.26 to 3.54 Å", "Ga": "6 Pt (2 at 2.53 and 4 at 2.54 Å) and 4 Sr at 3.58 Å", "Ge": "6 Pt (4 at 2.48 and 2 at 2.52 Å)"}, "shortest_distances_of_other_pairs_Å": {"Sr–Ge": 3.64}, "lowest_mixture_of_other_formulas": [{"formula": "SrPt3Ge", "space_group": "Cmcm", "share_of_atoms": 0.5, "formation_energy_eV_per_atom": -0.825, "structure_is_by_analogy": true}, {"formula": "SrPt3Ga2", "space_group": "P6/mmm", "share_of_atoms": 0.3, "formation_energy_eV_per_atom": -0.947, "structure_is_by_analogy": true}, {"formula": "SrPt3", "space_group": "R-3m", "share_of_atoms": 0.2, "formation_energy_eV_per_atom": -0.782, "structure_is_from": "OQMD"}], "energy_above_that_mixture_meV_per_atom": 92}, "structure": {"cell": {"a": 12.215, "b": 5.551, "c": 8.312, "beta": 131.96}, "sites": [["Sr", "4i", 0.255, 0, 0.8037], ["Pt", "4i", 0.2487, 0, 0.3803], ["Pt", "8j", 0.0201, 0.2465, 0.2756], ["Ga", "2a", 0, 0, 0], ["Ge", "2d", 0, 0.5, 0.5]], "relaxed_in": "r²SCAN", "before_relaxation": {"source": "a calculated one from the Alexandria database", "space_group": "C2/m", "cell": {"a": 12.315, "b": 5.597, "c": 8.401, "beta": 132.03}, "sites": [["Sr", "4i", 0.2547, 0, 0.8008], ["Pt", "4i", 0.2489, 0, 0.384], ["Pt", "8j", 0.0179, 0.247, 0.273], ["Ga", "2a", 0, 0, 0], ["Ge", "2d", 0, 0.5, 0.5]]}}, "notes_on_the_results": {"notes": ["No lower state came from starting with parallel spins."]}, "run_times": {"relaxation_and_ground_state": ["The learned potential PET-MAD, first guess at the structure, which DFT may not use (10 atoms): 12 s on 4 vCPUs (AMD EPYC).", "Our DFT code, r²SCAN single point, 2 runs (10 atoms): 15 s (45 k-points, spin-polarised) and 16 s (180 k-points, light settings) on 4 vCPUs (AMD EPYC).", "Our DFT code, r²SCAN single point, 3 runs (10 atoms): from 7 s (180 k-points, spin-polarised, light settings) to 15 s (486 k-points) on 16 vCPUs (AMD EPYC), summing to 31 s.", "Our DFT code, r²SCAN relaxation (10 atoms, 180 k-points, 6 steps): 16 s on 16 vCPUs (AMD EPYC).", "Our DFT code, r²SCAN single point with band energies (10 atoms, 245 k-points, bands at 300 k-points): 13 s on 16 vCPUs (AMD EPYC).", "Our DFT code, r²SCAN single point with density of states (10 atoms, 108 k-points, 864-point k-mesh for the density of states): 14 s on 16 vCPUs (AMD EPYC).", "Our DFT code, r²SCAN+SOC single point with density of states (10 atoms, 108 k-points, 864-point k-mesh for the density of states): 40 s on 16 vCPUs (Intel Xeon).", "Together these used 33 vCPU-minutes."]}}